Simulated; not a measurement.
{"title": "AsH* → As* + H*, bridging the two atoms of one dimer (Si and Si) on Si₀.₅Ge₀.₅(001)-2×1, strained to the lattice of Si (−2.0%)", "sort": "decomposition of an adsorbed fragment", "process": "epitaxy on Si₀.₅Ge₀.₅ from the vapour, or its doping, pretreatment or contamination", "equation": "AsH* → As* + H*", "surface": "Si₀.₅Ge₀.₅(001)-2×1, strained to the lattice of Si (−2.0%): rows of dimers, eight to a cell. It is clean but for the reacting site. The site is the two atoms of one dimer (Si and Si), which the group bridges. In the equation, * marks a group on the surface.", "series": [{"series": "decomposition of an adsorbed fragment, as the reaction changes (crystal: Si₀.₅Ge₀.₅; face: (001)-2×1; cover of the other sites: none; strain: that of growth on Si; bridging the two atoms of one dimer (Si and Si))", "what_changes": "the reaction", "here": "AsH* → As* + H*"}, {"series": "decomposition of an adsorbed fragment, as the crystal changes (reaction: AsH* → As* + H*; face: (001)-2×1; cover of the other sites: none; strain: that of growth on Si; bridging the two atoms of one dimer (Si and Si))", "what_changes": "the crystal", "here": "Si₀.₅Ge₀.₅"}, {"series": "decomposition of an adsorbed fragment, as the site changes (reaction: AsH* → As* + H*; crystal: Si₀.₅Ge₀.₅; face: (001)-2×1; cover of the other sites: none; strain: that of growth on Si)", "what_changes": "the site", "here": "bridging the two atoms of one dimer (Si and Si)"}], "method": {"slab": "The slab has 7 atomic layers, and was built, before its strain, at the weighted mean of the r²SCAN+rVV10 lattice constants of Si and Ge. Its atoms are in one fixed random arrangement, apart from the site's, and other arrangements would give other values. Its lowest two layers are held, as is the underside's ending of H. The top's reconstruction and cover were chosen, and weren't tested against others. For this record DFT relaxed all but the 64 held atoms of the slab's 146 (Ge₅₅Si₅₇AsH₃₃), in a periodic cell of 15.37 by 15.37 Å at 90° (2.36 nm²) that is 25 Å high.", "dft": "Plane-wave PAW DFT in our DFT code, with a cutoff of 510 eV (around which the plane waves fade out), the single k-point (0.25, 0.25), Gaussian smearing of 0.02 eV and a dipole correction. Structures were converged on r²SCAN+rVV10's own forces, to 0.03 eV/Å unless a doubt says otherwise, by our optimiser, in which a learned potential only chooses the next point. Each energy is then a single point with a search for lower electronic states, magnetic ones included. The values in HSE06-D3(BJ), rev-vdW-DF2 and RPBE are such single points on r²SCAN+rVV10's structures, and not those methods' own minima or saddles. RPBE has no dispersion term, so can put a state that dispersion binds, as it does a large adsorbed molecule, far too high.", "search": "Paths were searched with the potential PET-MAD (PET-MAD-S 1.6, learned from r²SCAN without spin), with D3(BJ) added. From 4 choices of reacting atoms it relaxed 110 poses with the bonds half made, tried to climb from 5 of them to saddles, and drove the bonds from 10 other starts, and found 13 paths, repeats included. The choices were of these sorts: the group's H moves to a surface Ge atom that is two bonds from its site; the group's H moves to a surface Si atom that is two bonds from its site. 4 of the lowest paths were then tried in DFT. The record gives one that runs downhill from the gas if there is one, and otherwise the lowest, preferring those without side reactions. Each saddle has a negative curvature in DFT, and was followed down on both sides. A lower path, or another reaction altogether, may exist.", "zero_point_terms": "They are harmonic, from the vibrations of 8 atoms at and around the reacting bonds, with all the others held. Each is for r²SCAN+rVV10's own states, and needn't suit a method whose value is between others.", "warnings": "The optimiser's points go through the program's interface for dynamics, which can warn of a trajectory's energy whenever the search jumps to an unrelated structure. A real change of electronic state at a given structure shows against its single point, and is then listed as a doubt."}, "known_errors": ["This sort of step missed our check against measurements. Against a barrier that we estimated from the measured lifetime of SiH₃ on Si(001) and an assumed prefactor, with zero-point terms added and the lowest of our mechanisms, r²SCAN+rVV10 was 0.34 eV too low (36% of its size). On the same structures the error was 0.34 eV (37%) in HSE06-D3(BJ), 0.53 eV (56%) in rev-vdW-DF2, 0.40 eV (43%) in RPBE.", "In 94 random steps of this kind, a second search with two to four times the tries found a path more than 0.1 eV lower, or one with no barrier, in 6, where barriers averaged 1.0 eV. Six slower ones hadn't ended, and neither search can find a mechanism that wasn't among its routes.", "On our structures, mostly of non-metals, VASP's single points repeated 133 of r²SCAN+rVV10's barriers to 0.008 eV on average (1% of their mean size), and 159 reaction energies to 0.012 eV (1%). A finer k-mesh moved such values by under 0.01 eV on average (under 1%), and by 0.17 eV at most.", "Energies are electronic ones, extrapolated to no smearing, with no zero-point, thermal or entropy terms and no spin–orbit coupling. They hold for this slab and coverage, and the slab's size wasn't varied for this case."], "reacting_bonds": {"site_and_mechanism": "the group's H moves to a surface Si atom that is two bonds from its site", "bonds_to_form": ["H146–Si15"], "bonds_to_break": ["As145–H146"]}, "outcome": "One saddle was found on the path.", "values": [{"quantity": "barrier", "definition": "The energy of the saddle less that of the surface before the step.", "eV": {"r²SCAN+rVV10": 0.58, "HSE06-D3(BJ)": 0.76, "rev-vdW-DF2": 0.53, "RPBE": 0.55}, "agreement": "The slab's 3 methods with dispersion span 0.23 eV, or 40% of r²SCAN+rVV10's value.", "zero_point_term_to_add_eV": {"r²SCAN+rVV10": -0.07}}, {"quantity": "reverse barrier", "definition": "The energy of the saddle less that of the path's end.", "eV": {"r²SCAN+rVV10": 0.71, "HSE06-D3(BJ)": 0.74, "rev-vdW-DF2": 0.6, "RPBE": 0.63}, "agreement": "The slab's 3 methods with dispersion span 0.14 eV, or 20% of r²SCAN+rVV10's value.", "zero_point_term_to_add_eV": {"r²SCAN+rVV10": -0.09}}, {"quantity": "reaction energy", "definition": "The energy of the path's end less that of the surface before the step. It's negative where the step releases energy. The product is the minimum in which this path ends, and may not be the lowest.", "eV": {"r²SCAN+rVV10": -0.13, "HSE06-D3(BJ)": 0.02, "rev-vdW-DF2": -0.07, "RPBE": -0.08}, "agreement": "The slab's 3 methods with dispersion lie on both sides of zero, and span 0.15 eV, or 115% of r²SCAN+rVV10's value. RPBE, without dispersion, has the same sign as r²SCAN+rVV10.", "zero_point_term_to_add_eV": {"r²SCAN+rVV10": 0.02}}], "rate_constants": {"about": "log₁₀ of rates in s⁻¹ over one saddle at one site, by harmonic transition-state theory. Each takes its method's energies, and r²SCAN+rVV10's quantum vibrations of the atoms that the zero-point terms cover, with those under 50 cm⁻¹ raised to that. The spread is that of the methods with dispersion. It isn't the whole error, since tunnelling, other paths, anharmonic motion and the other atoms' entropy are left out. None is given where a barrier is too low for the theory, or from a molecule that the method binds by under 3kT. They haven't been checked against measurements, and aren't rates of growth or etching.", "tables": [{"of": "From the surface before the step over the saddle.", "rates": [{"celsius": 400, "log10_per_second": {"r²SCAN+rVV10": 8.8, "HSE06-D3(BJ)": 7.4, "rev-vdW-DF2": 9.1, "RPBE": 9.0}, "spread_in_decades": 1.7}, {"celsius": 600, "log10_per_second": {"r²SCAN+rVV10": 9.7, "HSE06-D3(BJ)": 8.6, "rev-vdW-DF2": 10.0, "RPBE": 9.9}, "spread_in_decades": 1.4}, {"celsius": 800, "log10_per_second": {"r²SCAN+rVV10": 10.3, "HSE06-D3(BJ)": 9.4, "rev-vdW-DF2": 10.5, "RPBE": 10.4}, "spread_in_decades": 1.1}, {"celsius": 1000, "log10_per_second": {"r²SCAN+rVV10": 10.7, "HSE06-D3(BJ)": 10.0, "rev-vdW-DF2": 10.9, "RPBE": 10.8}, "spread_in_decades": 0.9}]}, {"of": "Backwards from the path's end over the saddle.", "rates": [{"celsius": 400, "log10_per_second": {"r²SCAN+rVV10": 8.0, "HSE06-D3(BJ)": 7.8, "rev-vdW-DF2": 8.9, "RPBE": 8.7}, "spread_in_decades": 1.1}, {"celsius": 600, "log10_per_second": {"r²SCAN+rVV10": 9.2, "HSE06-D3(BJ)": 9.0, "rev-vdW-DF2": 9.8, "RPBE": 9.6}, "spread_in_decades": 0.8}, {"celsius": 800, "log10_per_second": {"r²SCAN+rVV10": 9.9, "HSE06-D3(BJ)": 9.7, "rev-vdW-DF2": 10.4, "RPBE": 10.3}, "spread_in_decades": 0.7}, {"celsius": 1000, "log10_per_second": {"r²SCAN+rVV10": 10.4, "HSE06-D3(BJ)": 10.2, "rev-vdW-DF2": 10.8, "RPBE": 10.7}, "spread_in_decades": 0.6}]}]}, "notes": ["A separate search over sites and conformers found no product of this equation alone that lies more than 0.05 eV below this path's.", "Some of this surface's bare mixed dimers have Si up, as a row's tilts were started alternating. ", "HSE06-D3(BJ)'s values are less sure, since the program warned of the surface before the step, the saddle and the path's end (dispersion reference change)."], "states": {"about": "All of these are r²SCAN+rVV10's, unless a key names another method. An atom's number is its place in the cell, and a bonded neighbour is any atom within about 1.3 times the sum of the covalent radii, which at a saddle can be a mere contact. Energies count from the surface before the step, with any arriving gas far away. An imaginary wavenumber is from DFT's curvature along a direction that the optimiser's model gave, so its size is a lower limit. Stiff vibrations are the harmonic ones above 1300 cm⁻¹, of the atoms around the reacting bonds alone. Bader's charges are left out where their basins were doubtful, and on a slab with covalent bonds between like atoms, where their signs can mislead. Löwdin's are on another scale, and are too positive by the electrons that their orbitals miss, as their mean shows. A slab's gap and edges are those of the whole thin slab at its k-points, surface states and underside included, so they aren't the material's own. Those points omit Γ, so they can overstate even the slab's gap, and serve only to compare states. The dipole is the whole cell's, and is positive where its positive end is on top.", "in_order": [{"state": "the surface before the step", "is": "a minimum", "energy_eV": 0.0, "lengths_Å": {"H146–Si15": 3.16, "As145–H146": 1.53}, "stiff_vibrations_per_cm": [2105], "bonded_neighbours_Å": {"Si15": "Si31 2.38, Si27 2.38, Ge16 2.39", "As145": "H146 1.53, Si12 2.39, Si11 2.42", "H146": "As145 1.53"}, "loewdin_charges_e": {"Si15": -0.11, "As145": 0.0, "H146": 0.03, "mean of all atoms": 0.04}, "gap_eV": {"r²SCAN+rVV10": 0.78, "HSE06-D3(BJ)": 1.16}, "band_edges_from_the_vacuum_eV": {"r²SCAN+rVV10": {"highest_filled": -5.19, "lowest_empty": -4.41}, "HSE06-D3(BJ)": {"highest_filled": -5.34, "lowest_empty": -4.17}}, "dipole_e_Å": -0.15}, {"state": "the path's start", "is": "a minimum", "energy_eV": 0.0, "lengths_Å": {"H146–Si15": 3.15, "As145–H146": 1.53}}, {"state": "the saddle", "is": "a saddle", "energy_eV": 0.58, "lengths_Å": {"H146–Si15": 1.68, "As145–H146": 2.08}, "angles_deg": {"As145–H146–Si15": 146}, "imaginary_wavenumber_per_cm": 637, "bonded_neighbours_Å": {"Si15": "H146 1.68, Si27 2.35, Si31 2.41, Ge16 2.39", "As145": "Si12 2.35, Si11 2.36", "H146": "Si15 1.68"}, "loewdin_charges_e": {"Si15": 0.02, "As145": -0.11, "H146": 0.0, "mean of all atoms": 0.04}, "gap_eV": {"r²SCAN+rVV10": 0.71, "HSE06-D3(BJ)": 1.04}, "dipole_e_Å": -0.22}, {"state": "the path's end", "is": "a minimum", "energy_eV": -0.13, "lengths_Å": {"H146–Si15": 1.49, "As145–H146": 4.1}, "stiff_vibrations_per_cm": [2186], "bonded_neighbours_Å": {"Si15": "H146 1.49, Si27 2.34, Si31 2.34, Ge16 2.42", "As145": "Si12 2.28, Si11 2.31", "H146": "Si15 1.49"}, "loewdin_charges_e": {"Si15": 0.21, "As145": -0.23, "H146": -0.03, "mean of all atoms": 0.04}, "gap_eV": {"r²SCAN+rVV10": 0.4, "HSE06-D3(BJ)": 0.73}, "dipole_e_Å": -0.31}]}, "structures": {"about": "Positions in Å of the reacting groups and the atoms that hold them, with the vacuum along +z. The slab is periodic in its plane, so two bonded atoms may be printed a cell apart. The minima and saddles are r²SCAN+rVV10's.", "the path's start": "Si11 8.37 7.75 15.17; Si12 10.71 7.75 15.18; Si15 8.21 11.54 15.60; Ge16 10.50 11.63 14.89; Si27 7.84 9.75 14.08; Si31 7.83 13.31 14.06; As145 9.57 7.73 17.27; H146 9.55 9.26 17.30", "the saddle": "Si11 8.33 7.75 15.19; Si12 10.66 7.89 15.30; Si15 8.41 11.35 15.47; Ge16 10.70 11.65 14.82; Si27 7.82 9.65 13.95; Si31 7.79 13.28 14.17; As145 9.38 8.35 17.21; H146 8.75 10.27 16.72", "the path's end": "Si11 8.38 7.75 15.35; Si12 10.75 7.71 15.37; Si15 8.36 11.54 15.27; Ge16 10.76 11.56 14.91; Si27 7.79 9.62 14.08; Si31 7.80 13.42 13.99; As145 9.58 7.90 17.32; H146 7.99 11.62 16.71"}, "run_times": ["relaxations with the learned potential PET-MAD and D3(BJ) (146 atoms): 41 s on 8 vCPUs (Intel Xeon).", "r²SCAN+rVV10 relaxation in our DFT code, with the learned potential PET-MAD choosing the steps, 12 runs (146 atoms): 67 to 425 s each on 16 vCPUs (AMD EPYC, Intel Xeon).", "r²SCAN+rVV10 single point in our DFT code, with a search for lower electronic states, 15 runs (146 atoms): 237 to 451 s each on 16 vCPUs (AMD EPYC, Intel Xeon).", "search for the step's paths with the learned potential PET-MAD and D3(BJ) (146 atoms): 4,151 s on 16 vCPUs (AMD EPYC).", "r²SCAN+rVV10 search for saddles and their ends in our DFT code, with the learned potential PET-MAD choosing the steps (146 atoms): 1,713 s on 16 vCPUs (AMD EPYC).", "rev-vdW-DF2 single point in our DFT code, with a search for lower electronic states (146 atoms): 114 s on 16 vCPUs (AMD EPYC).", "RPBE single point in our DFT code, with a search for lower electronic states (146 atoms): 91 s on 16 vCPUs (AMD EPYC).", "HSE06-D3(BJ) single point in our DFT code, with a search for lower electronic states (146 atoms): 40 s on one H100.", "rev-vdW-DF2 single points on 2 structures in our DFT code, with a search for lower electronic states (146 atoms): 239 s on 16 vCPUs (AMD EPYC).", "RPBE single points on 2 structures in our DFT code, with a search for lower electronic states (146 atoms): 202 s on 16 vCPUs (AMD EPYC).", "HSE06-D3(BJ) single points on 2 structures in our DFT code, with a search for lower electronic states (146 atoms): 61 s on one H100.", "r²SCAN+rVV10 force constants by finite differences in our DFT code, 3 runs (146 atoms): 720 to 851 s each on 16 vCPUs (AMD EPYC).", "search for the lowest product with the learned potential PET-MAD and D3(BJ) (146 atoms): 347 s on 16 vCPUs (AMD EPYC)."]}